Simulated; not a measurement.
{"formula": "FeB2O4", "space_group": "P-1", "property": "altermagnetism and spin splitting", "method": {"name": "r²SCAN+U (U = 2.5 eV on Fe)", "program": "dft", "known_error": "Its classing of a given order agreed with a second analysis for all 137 antiferromagnets in our tests, so it is as sure as the calculated order and structure."}, "notes": ["In the calculated order, spins are opposed in all of the Fe–Fe pairs at 2.84 Å and in none at 2.89 Å. The real crystal's pattern can be another.", "The remaining notes are on the crystal's structure and ground state.", "In our tests on oxides, the gap in r²SCAN with a U missed measured ones by 0.5 eV on average, and was about as often too wide as too narrow.", "r²SCAN+U can choose the wrong magnetic order, or give one to a crystal that really has none."], "values": {"is_altermagnet": false, "largest_spin_moment_within_a_sphere_μB": 3.48}, "structure": {"cell": {"a": 4.434, "b": 5.5, "c": 5.657, "alpha": 120.13, "beta": 89.89, "gamma": 105.55}, "sites": [["Fe", "2i", 0.255, 0.5054, 0.1626], ["B", "2i", 0.121, 0.1231, 0.4184], ["B", "2i", 0.3775, 0.8759, 0.797], ["O", "2i", 0.0215, 0.2059, 0.6975], ["O", "2i", 0.0374, 0.7812, 0.728], ["O", "2i", 0.462, 0.2177, 0.4403], ["O", "2i", 0.4789, 0.7933, -0.0043]], "relaxed_in": "r²SCAN+U (U = 2.5 eV on Fe)", "starting_structure": "a calculated one from the Materials Project"}, "ground_state": {"method": "r²SCAN+U", "program": "dft", "energy_above_hull_meV_per_atom": 17, "magnetic_order": "antiferromagnetic"}, "notes_on_the_results": {"notes": ["It isn't an altermagnet, since a translation takes one spin's atoms to the other's, which makes the two spins' bands the same at every k-point. None of the orders that were searched is one."]}}